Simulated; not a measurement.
{"formula": "GaAlSe3", "space_group": "Cc", "property": "piezoelectric response", "method": {"name": "r²SCAN+rVV10, from the Berry phases and stresses of strained cells, the Born charges and the vibrations at Γ, at 0 K, with the response to a field in r²SCAN", "program": "dft", "known_error": "In our tests of r²SCAN on three crystals like wurtzite, d₃₃ was 2 to 20% from the measured one, and a soft crystal's coefficients, or those whose electrons' and atoms' parts largely cancel, can be much further off."}, "notes": ["The coefficients are the independent ones of one domain, in Voigt's notation, with x along a and y in the plane of a and b. e is for a held strain, and d for a free crystal. Both change sign in the inverted crystal.", "The remaining notes are on the crystal's structure and ground state.", "The gap in r²SCAN+rVV10 is typically 20 to 30% too narrow, by our tests."], "caution": "Some of these results are doubtful; see the notes after them.", "values": {"largest_longitudinal_e_C_per_m2": 0.16, "largest_longitudinal_d_pC_per_N": 2.6, "largest_shear_d_pC_per_N": 5.1, "size_of_hydrostatic_d_pC_per_N": 0.4, "largest_longitudinal_g_mV_m_per_N": 32.7, "largest_thickness_coupling_k2_percent": 0.4, "largest_shear_thickness_coupling_k2_percent": 0.5, "largest_clamped_film_e31f_C_per_m2": 0.15, "largest_harvesting_figure_GPa": 0.28, "e_C_per_m2": {"e11": 0.14, "e12": -0.13, "e13": -0.02, "e15": 0.07, "e24": -0.05, "e26": -0.07, "e31": 0.01, "e32": 0.0, "e33": 0.03, "e35": 0.0}, "d_pC_per_N": {"d11": 2.5, "d12": -2.5, "d13": -0.2, "d15": 1.3, "d24": -3.6, "d26": -3.6, "d31": 0.1, "d32": -0.2, "d33": 0.3, "d35": -0.3}, "elastic_constants_GPa": {"C11": 75.6, "C12": 22.7, "C13": 16.3, "C22": 66.0, "C23": 15.0, "C33": 98.2, "C44": 22.7, "C55": 21.9, "C66": 27.2, "C15": 9.1, "C25": -9.3, "C35": -2.4, "C46": -9.3}}, "structure": {"cell": {"a": 6.671, "b": 11.716, "c": 6.65, "beta": 108.49}, "sites": [["Ga", "4a", 0, 0.2474, 0], ["Al", "4a", 0.0306, 0.4149, 0.5039], ["Se", "4a", 0.3705, 0.0779, 0.6206], ["Se", "4a", 0.3886, 0.2572, 0.1124], ["Se", "4a", 0.3965, 0.4163, 0.6419]], "relaxed_in": "r²SCAN+rVV10", "starting_structure": "a calculated one, made by putting other elements into a structure from the Materials Project or the Crystallography Open Database and relaxing it with the learned potential PET-OMat"}, "ground_state": {"method": "r²SCAN+rVV10", "program": "dft", "energy_above_hull_meV_per_atom": 5, "magnetic_order": "none"}, "notes_on_the_results": {"notes": ["The longitudinal e is largest in size along (x, y, z) = (0.96, 0.00, 0.28), at +0.16 C/m². Of that, −0.52 comes from the electrons with the atoms held, and +0.68 from the atoms' shifts, to which the vibration at 407 cm⁻¹ (83% Al and 16% Se, by kinetic energy) gives +0.38.", "A plate's most nearly longitudinal thickness vibration has a coupling k² of up to 0.4%, with the plate's normal along (x, y, z) = (0.98, 0.00, 0.22). Along it, the static permittivity with the cell held is 8.8, and the stiffness against stretching is 82 GPa. A shear thickness vibration's k² is up to 0.5%, with the normal along (x, y, z) = (0.89, 0.46, 0.00). Its motion is along (x, y, z) = (−0.33, 0.69, −0.64), with an e of 0.12 C/m² in size and a stiffness at zero field of 32.8 GPa. The static permittivity along that normal is 8.9.", "In a film that its substrate holds in the plane, the transverse coefficient e₃₁,f, which is the charge on its faces for a stretch in the plane, is up to 0.15 C/m² in size, with the film's normal along (x, y, z) = (0.95, 0.00, 0.31). With that normal, e₃₁,f is −0.15 C/m² for a stretch along (x, y, z) = (0.00, 1.00, 0.00), against −0.08 for one across that. Of the −0.15, +0.37 comes from the electrons with the atoms held, and −0.52 from the atoms' shifts. The harvesting figure e₃₁,f²/ε is up to 0.28 GPa, with the normal along (x, y, z) = (0.95, 0.00, 0.31), where the film's relative permittivity is 8.8.", "In size, the largest longitudinal d is 2.6 pC/N, along (x, y, z) = (0.99, 0.00, 0.16). The largest voltage coefficient g of a plate with electrodes on its faces, which is d over the free crystal's permittivity, both along its normal, is 32.7 mV m/N, along (x, y, z) = (0.99, 0.00, 0.17). The largest shear coefficient of any cut is 5.1 pC/N in size, with the field along b, and the shear in a plane that contains the field. The hydrostatic coefficient, which is the polarisation that an equal pressure on all sides gives, is 0.4 pC/N in size.", "The electrons' and the atoms' parts largely cancel, so e and the figures that follow from it are rough.", "A run warned that its k-mesh is coarse for the Berry phase, since the states at two neighbouring points overlap by only 0.80. So e and the figures that follow from it may be off, by an amount that we haven't tested."]}, "run_times": {"this_property": ["r²SCAN+rVV10 finite-difference Γ-point phonons with their ground state (10 atoms, 4×4×4 k-mesh): 1.7 min on 16 vCPUs (AMD EPYC).", "r²SCAN DFPT permittivity and Born charges with their ground state (10 atoms, 4×4×4 k-mesh, further k-points of its own for the field's response): 48 s on 16 vCPUs (AMD EPYC).", "r²SCAN+rVV10 single point with Berry-phase polarisation, 9 runs (10 atoms, 4×4×4 k-mesh): 23 to 42 s each on 4 vCPUs (Intel Xeon), summing to 5.3 min.", "Together these used 61 vCPU-minutes."]}}